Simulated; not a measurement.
{"formula": "Sr2(CN2)Br2", "space_group": "C2/m", "property": "spin–orbit splittings at the band edges", "method": {"name": "r²SCAN with spin–orbit coupling", "program": "dft", "known_error": "In our tests on 11 semiconductors with no atom heavier than tellurium, r²SCAN's split-off energies were typically 5% under the measured ones (in Carrier and Wei, arXiv:cond-mat/0403409), while its gaps are usually too narrow, and its spin splittings have had only one test against measurement (Sakano et al., arXiv:1205.3005)."}, "notes": ["The bands, and so the gap, were made self-consistent with spin–orbit coupling, with no atom moved.", "The crystal has an inversion, which with time reversal keeps every level twofold, so no band's spins are split.", "Coordinates of k are in the reciprocal axes of the conventional cell.", "The remaining notes are on the crystal's structure and ground state.", "The gap in r²SCAN is typically 20 to 30% too narrow, by our tests."], "values": {"r²SCAN_gap_without_the_coupling_eV": 4.56, "r²SCAN_gap_with_the_coupling_eV": 4.56, "valence_top_at": "zone-boundary point k = (1, 0, −0.5)", "conduction_bottom_at": "Γ", "valence_spin_splitting_meV": 0, "valence_spin_splitting_coefficient_α_eV_Å": 0, "conduction_spin_splitting_meV": 0, "conduction_spin_splitting_coefficient_α_eV_Å": 0}, "structure": {"cell": {"a": 9.942, "b": 4.347, "c": 7.534, "beta": 97.22}, "sites": [["Sr", "4i", 0.3187, 0, 0.2138], ["C", "2a", 0, 0, 0], ["N", "4i", 0.114, 0, 0.9526], ["Br", "4i", 0.3706, 0, 0.6507]], "relaxed_in": "r²SCAN", "starting_structure": "a calculated one, made by putting other elements into a structure from the Materials Project or the Crystallography Open Database and relaxing it with the learned potential PET-OMat"}, "ground_state": {"method": "r²SCAN", "program": "dft", "energy_above_hull_meV_per_atom": 0, "magnetic_order": "none"}, "notes_on_the_results": {"notes": ["Without the coupling, neither edge is a threefold level that lies clear of the other bands, so no split-off energy is given."]}, "run_times": {"this_property": ["r²SCAN+SOC single point with band energies (7 atoms, 60 k-points, with a search for the band edges over many further k-points): 10 s on 16 vCPUs (Intel Xeon)."]}}